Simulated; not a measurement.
{"formula": "Ca3AuSn3Ge2", "space_group": "P-62m", "property": "relaxed structure and formation energy", "method": {"name": "r²SCAN", "program": "dft", "known_error": "On alloys and other crystals with few anions or none in our tests, it missed measured formation enthalpies by 0.05 eV per atom and volumes by 1.5% on average. Its competing phases and elements may have used any of our builds. Put on one zero, their energies agreed within 0.13 meV per atom in nine of ten, but about one magnetic run in fifty ended in another state."}, "notes": ["A learned potential took the relaxation's first steps, and DFT finished it. No distortion of lower symmetry was looked for, except any that an order of spins or orbitals brings, so the crystal may be unstable against one.", "The values with spin–orbit coupling rest on a further run, with no atom moved. All the others leave it out.", "The hull is built from a list of measured and predicted phases of these elements, in the same method. Most of those were relaxed by a learned potential and then loosely by DFT, which in a few left the potential's cell as it was.", "In our tests the cohesive energies of 22 transition metals missed by 0.4 eV per atom on average, and a compound carries its elements' errors in proportion.", "The states at the Fermi level are averaged over about 0.1 eV.", "The formation energy is relative to fcc Ca, fcc Au, grey Sn and diamond Ge.", "Our list of phases has no other structure of this formula, so none was compared.", "r²SCAN puts grey tin, the reference for Sn, about 0.1 eV per atom too far below white tin, the metal (against the real difference in Mehl et al., arXiv:2010.07168). So a metal's formation energy can be about 0.1 eV too high for each Sn atom, as our fit to measured intermetallics also finds, with a wide scatter. That changes its energy above the hull only where elemental Sn is a competing phase."], "structure": {"cell": {"a": 7.598, "c": 4.433}, "sites": [["Ca", "3f", 0.4054, 0, 0], ["Au", "1a", 0, 0, 0], ["Sn", "3g", 0.7467, 0, 0.5], ["Ge", "2d", "1/3", "2/3", 0.5]], "relaxed_in": "r²SCAN", "before_relaxation": {"source": "a calculated one from the Alexandria database", "space_group": "P-62m", "cell": {"a": 7.689, "c": 4.442}, "sites": [["Ca", "3f", 0.4055, 0, 0], ["Au", "1a", 0, 0, 0], ["Sn", "3g", 0.746, 0, 0.5], ["Ge", "2d", "1/3", "2/3", 0.5]]}}, "values": {"formation_energy_eV_per_atom": -0.567, "energy_above_hull_meV_per_atom": 69, "cohesive_energy_eV_per_atom": 3.59, "band_gap_eV": 0.0, "states_at_fermi_level_per_eV_per_atom": 0.37, "unenhanced_sommerfeld_coefficient_mJ_per_K2_per_mol_of_atoms": 0.88, "density_g_per_cm3": 6.13, "volume_Å3_per_atom": 24.63, "magnetic_order": "none", "formation_energy_with_spin_orbit_eV_per_atom": -0.569, "band_gap_with_spin_orbit_eV": 0.0, "states_at_fermi_level_with_spin_orbit_per_eV_per_atom": 0.38, "dimensions_of_bonding": 3, "is_polar": false, "nearest_neighbours_Å": {"Sn–Ge": 2.89, "Au–Sn": 2.94, "Ca–Au": 3.08}, "neighbours": {"Ca": "1 Au at 3.08 Å, 4 Ge at 3.20 Å and 6 Sn (2 at 3.41 and 4 at 3.49 Å)", "Au": "6 Sn at 2.94 Å and 3 Ca at 3.08 Å", "Sn": "2 Ge at 2.89 Å, 2 Au at 2.94 Å, 2 Sn at 3.33 Å and 6 Ca (2 at 3.41 and 4 at 3.49 Å)", "Ge": "3 Sn at 2.89 Å and 6 Ca at 3.20 Å"}, "shortest_distances_of_other_pairs_Å": {"Ca–Ca": 4.0}, "lowest_mixture_of_other_formulas": [{"formula": "CaGe2", "space_group": "R-3m", "share_of_atoms": 0.333, "formation_energy_eV_per_atom": -0.56, "structure_is_from": "the Materials Project"}, {"formula": "CaSn2", "space_group": "R-3m", "share_of_atoms": 0.333, "formation_energy_eV_per_atom": -0.548, "structure_is_by_analogy": true}, {"formula": "CaAuSn", "space_group": "Pnma", "share_of_atoms": 0.333, "formation_energy_eV_per_atom": -0.802, "structure_is_from": "the Materials Project"}], "energy_above_that_mixture_meV_per_atom": 69}, "notes_on_the_results": {"notes": ["No lower state came from starting with parallel or opposed spins."]}, "run_times": {"relaxation_and_ground_state": ["The learned potential PET-MAD, first guess at the structure, which DFT may not use (9 atoms): 13 s on 4 vCPUs (AMD EPYC).", "r²SCAN single point, 8 runs: from 12 s (9 atoms, 200 k-points, light settings) to 43 s (18 atoms, 100 k-points, spin-polarised, light settings) on 4 vCPUs (AMD EPYC), summing to 2.9 min.", "r²SCAN single point, 3 runs (18 atoms, spin-polarised, light settings): from 24 s (100 k-points) to 48 s (144 k-points) on 16 vCPUs (AMD EPYC), summing to 1.7 min.", "r²SCAN relaxation (9 atoms, 225 k-points, 5 steps): 24 s on 4 vCPUs (AMD EPYC).", "r²SCAN relaxation (9 atoms, 539 k-points, 4 steps): 17 s on 16 vCPUs (AMD EPYC).", "r²SCAN single point with band energies (9 atoms, 243 k-points, bands at 116 k-points): 16 s on 16 vCPUs (AMD EPYC).", "r²SCAN single point with density of states (9 atoms, 112 k-points, 896-point k-mesh for the density of states): 20 s on 4 vCPUs (AMD EPYC).", "r²SCAN+SOC single point with density of states (9 atoms, 112 k-points, 896-point k-mesh for the density of states): 30 s on 16 vCPUs (AMD EPYC).", "Together these used 59 vCPU-minutes."]}}